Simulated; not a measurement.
{"formula": "Co5Al2GeB2", "space_group": "P4/mbm", "property": "electric field gradients and quadrupole couplings", "method": {"name": "r²SCAN", "program": "dft", "known_error": "In our tests on 74 crystals, none a known magnet or with a U, 83 quadrupole couplings lay typically 10% from the measured ones, but small ones can be far off, and in four salts with nearly degenerate d orbitals Fe's Mössbauer splittings were mostly 1.6 to 3 times too large."}, "notes": ["The gradients are for atoms at rest. Vzz is the tensor's principal value of largest size. A coupling is the size of eQVzz/h, for the isotope's tabulated quadrupole moment Q (Stone, IAEA, INDC(NDS)-0833, 2021). A site's number counts its element's sites in the structure's order.", "The gradients are those of the magnetic state, whose order, uneven filling of the orbitals or slight distortion can give a site a gradient or an asymmetry that the structure's symmetry forbids. Where it makes a site's atoms differ, the largest is given. An NQR line leaves out the hyperfine field of that order, which would split it.", "The remaining notes are on the crystal's structure and ground state.", "r²SCAN puts the magnetic metals Cr, Fe and Co too low in energy beside many of their compounds, so one that has been made can seem unstable, most of all where that element is among its competing phases."], "caution": "The crystal's structure or ground state is in some doubt; see the notes after the results.", "structure": {"cell": {"a": 8.482, "c": 2.793}, "sites": [["Co", "2c", 0, 0.5, 0.5], ["Co", "8j", 0.0739, 0.2146, 0.5], ["Al", "4g", 0.1736, 0.6736, 0], ["Ge", "2a", 0, 0, 0], ["B", "4g", 0.3761, 0.8761, 0]], "relaxed_in": "r²SCAN", "starting_structure": "a calculated one from the Alexandria database"}, "values": {"sites": {"Co1": {"Vzz_1e21_V_per_m2": 5.36, "asymmetry": 0.35, "isotope": "59Co", "quadrupole_coupling_size_MHz": 54.4, "highest_NQR_line_MHz": 11.5}, "Co2": {"Vzz_1e21_V_per_m2": 2.24, "asymmetry": 0.65, "isotope": "59Co", "quadrupole_coupling_size_MHz": 22.8, "highest_NQR_line_MHz": 4.66}, "Al": {"Vzz_1e21_V_per_m2": 1.42, "asymmetry": 0.51, "Vzz_axis": "at right angles to c", "isotope": "27Al", "quadrupole_coupling_size_MHz": 5.03, "highest_NQR_line_MHz": 1.44}, "Ge": {"Vzz_1e21_V_per_m2": 5.64, "asymmetry": 0.0, "isotope": "73Ge", "quadrupole_coupling_size_MHz": 26.7, "highest_NQR_line_MHz": 4.46}, "B": {"Vzz_1e21_V_per_m2": -0.57, "asymmetry": 0.53, "isotope": "11B", "quadrupole_coupling_size_MHz": 0.559, "highest_NQR_line_MHz": 0.292}}}, "ground_state": {"method": "r²SCAN", "program": "dft", "energy_above_hull_meV_per_atom": 35, "magnetic_order": "ferromagnetic", "kind_of_order_is_decided_in_this_method": false}, "notes_on_the_results": {"notes": ["By Löwdin's projections, Al's p orbital along the axis of Vzz holds 0.73 electrons, and the two across it 0.75 each on average. These counts move charge from anions to cations, so they compare only between sites with like neighbours, and to about 0.03 electron. In our tests an imbalance of under 0.2 electron followed the gradient poorly.", "At Co1, Co2, Ge and B, a coarser mesh of k-points may change the gradient by up to a quarter, or by 0.04 × 10²¹ V/m² where it is small.", "The remaining notes are on the crystal's structure and ground state.", "The magnetic order is undecided, since the lowest states are too close to rank with confidence. DFT often gives a metal weak moments that the real one lacks, so this one's may not be real."]}, "run_times": {"this_property": ["r²SCAN single point with electric field gradients, 2 runs (20 atoms, spin-polarised): 27 s (450 k-points) and 74 s (936 k-points) on 16 vCPUs (AMD EPYC).", "r²SCAN single point (20 atoms, 450 k-points, spin-polarised): 42 s on 16 vCPUs (AMD EPYC).", "Together these used 38 vCPU-minutes."]}}